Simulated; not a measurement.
{"subject": "Segregation of W in place of Al to the Σ9 (221)[1-10] symmetric tilt boundary of NiAl (CsCl type)", "series": ["Guests in place of Al at the Σ9 (221)[1-10] symmetric tilt boundary of NiAl (CsCl type), in which the guest changes", "W in place of Al at the grain boundaries of NiAl (CsCl type), in which the boundary changes"], "method": "Plane-wave PAW r²SCAN, at a cutoff of 480 eV, with no spin–orbit coupling, zero-point energy or entropy. The periodic cell has 168 sites and one guest for every 0.74 nm² of the boundary, 8.6 Å from its images. Its size is fixed, and its second boundary, whose atoms are held, is 13.9 Å away. The learned potential PET-MAD proposed forms at the boundary from 54 starts. r²SCAN relaxed 6 of those forms, mostly the likeliest to be lowest. The perfect crystal, in a cell of 128 sites, was searched likewise. Throughout, the perfect crystal included, the guest replaces one Al atom. It may prefer another sort of site, which isn't compared here. A guest beside a vacancy wasn't tried, and a large one may lie lower there. Relaxations ran to 0.015 eV/Å, looser than the program's default, on 5 k-points with a Gaussian smearing of 0.25 eV. Each energy is a single point on 30 k-points, at a smearing of 0.15 eV, with a search for lower electronic states, extrapolated to no smearing. In those the program solves a few k-points and interpolates to the rest, which isn't its default, and the search's trials take a coarser mesh. The other cells' meshes are about as dense. The other methods are such single points on r²SCAN's lowest structures, scaled to their own volume of NiAl: PBEsol (360 eV, lengths × 0.9993) and RPBE (360 eV, lengths × 1.0186). Neighbours are an element's atoms up to 1.25 times as far as its nearest. A segregation energy is a form's energy less that of the guest's lowest form in the perfect crystal, so a negative one means that the boundary binds it. Whether the guest would dissolve or precipitate isn't tested.", "known_errors": "In our tests on 6 cases in conducting compounds, twice the area moved the lowest segregation energy by 0.03 eV on average (3% of the mean size, and at most 0.05 eV), and the change in the work of separation by 0.02 eV on average (2% of the mean size, and at most 0.03 eV). Harder searches on other potentials found a form over 0.05 eV lower, in the bulk or at the boundary, in 1 of 20 random cases, and on the faces in 1 of 20. The wider cells were of NiAl, RuAl and TiN, the searches were in those, ZrN and TaN, and neither had a silicide or an antisite.", "lab_check": "Too few measurements could be compared to pass or fail our segregation energies in conducting compounds. Against the only one, a loosely measured free energy in NiAl, r²SCAN bound the guest too strongly, by 438% of the measured size.", "clean_boundary": {"method": "r²SCAN", "crystal": "CsCl type", "sigma": 9, "disorientation_deg": 38.94, "energy_J_m2": 1.198, "excess_volume_A": 0.5, "roomiest_hole_radius_A": 2.11, "roomiest_hole_radius_in_the_bulk_A": 1.6, "repeat_in_coincidence_cells": 1, "found_by": "A search of 5,180 trials on interatomic potentials, ranked by the learned PET-MAD, varied the grains' slide, the boundary's number of atoms and its repeat, at the crystal's composition. r²SCAN relaxed the lowest candidates, and this is the lowest of those that ended soundly, or the simplest that ties with it. Another form lies within 3% of its energy."}, "in_the_perfect_crystal": [{"form": "in place of Al", "r²SCAN": {"site_without_the_guest": {"neighbours": "8 Ni at a mean 2.48 Å and 6 Al at a mean 2.86 Å", "Voronoi_volume_A3": 11.7}, "guest_to_neighbours_A": {"Ni": [2.48, 2.48, 2.48, 2.48, 2.49, 2.49, 2.49, 2.49], "Al": [2.89, 2.89, 2.89, 2.89, 2.89, 2.89]}, "guest_Voronoi_volume_A3": 11.9, "largest_move_of_the_host_A": 0.02, "guest_Bader_charge_e": 0.4}}], "at_the_boundary": [{"form": "in place of Al, 2.2 Å from the plane", "such_places_per_nm2": 4.06, "r²SCAN": {"site_without_the_guest": {"neighbours": "7 Ni at a mean 2.50 Å and 6 Al at a mean 2.87 Å", "Voronoi_volume_A3": 12.9}, "guest_to_neighbours_A": {"Ni": [2.46, 2.46, 2.48, 2.48, 2.55, 2.62, 2.83], "Al": [2.68, 2.84, 2.84, 2.86, 3.02, 3.02, 3.21]}, "guest_Voronoi_volume_A3": 13.2, "largest_move_of_the_host_A": 0.18, "guest_Bader_charge_e": 0.03, "segregation_energy_eV": -0.78}}, {"form": "in place of Al, 2.7 Å from the plane", "such_places_per_nm2": 4.06, "r²SCAN": {"site_without_the_guest": {"neighbours": "9 Ni at a mean 2.59 Å and 7 Al at a mean 3.17 Å", "Voronoi_volume_A3": 13.5}, "guest_to_neighbours_A": {"Ni": [2.51, 2.51, 2.54, 2.54, 2.55, 2.56, 2.64, 2.69, 2.71], "Al": [2.85, 2.86, 3.04, 3.16, 3.16, 3.49, 3.5]}, "guest_Voronoi_volume_A3": 13.4, "largest_move_of_the_host_A": 0.11, "guest_Bader_charge_e": 0.56, "segregation_energy_eV": -0.62}}, {"form": "in place of Al, 0.3 Å from the plane", "such_places_per_nm2": 4.06, "r²SCAN": {"site_without_the_guest": {"neighbours": "6 Ni at a mean 2.53 Å and 7 Al at a mean 2.92 Å", "Voronoi_volume_A3": 14.2}, "guest_to_neighbours_A": {"Ni": [2.45, 2.47, 2.47, 2.49, 2.52, 2.57], "Al": [2.86, 2.86, 2.89, 2.89, 3.01, 3.04, 3.04]}, "guest_Voronoi_volume_A3": 14.0, "largest_move_of_the_host_A": 0.1, "guest_Bader_charge_e": 0.37, "segregation_energy_eV": -0.57}}, {"form": "in place of Al, 3.0 Å from the plane (the tightest site)", "such_places_per_nm2": 4.06, "r²SCAN": {"site_without_the_guest": {"neighbours": "9 Ni at a mean 2.57 Å and 5 Al at a mean 2.89 Å", "Voronoi_volume_A3": 12.6}, "guest_to_neighbours_A": {"Ni": [2.51, 2.51, 2.52, 2.52, 2.55, 2.56, 2.61, 2.61, 2.65], "Al": [2.76, 2.87, 2.9, 2.99, 2.99]}, "guest_Voronoi_volume_A3": 12.6, "largest_move_of_the_host_A": 0.06, "guest_Bader_charge_e": 0.47, "segregation_energy_eV": -0.55}}, {"form": "in place of Al, 0.2 Å from the plane", "such_places_per_nm2": 4.06, "r²SCAN": {"site_without_the_guest": {"neighbours": "6 Ni at a mean 2.44 Å and 6 Al at a mean 2.83 Å", "Voronoi_volume_A3": 12.9}, "guest_to_neighbours_A": {"Ni": [2.36, 2.38, 2.39, 2.48, 2.68, 2.69], "Al": [2.67, 2.76, 2.85, 2.85, 2.94, 2.94, 3.31]}, "guest_Voronoi_volume_A3": 13.2, "largest_move_of_the_host_A": 0.14, "guest_Bader_charge_e": -0.2, "segregation_energy_eV": -0.33}}, {"form": "in place of Al, 0.3 Å from the plane (the roomiest site)", "such_places_per_nm2": 4.06, "r²SCAN": {"site_without_the_guest": {"neighbours": "6 Ni at a mean 2.53 Å and 7 Al at a mean 2.96 Å", "Voronoi_volume_A3": 14.5}, "guest_to_neighbours_A": {"Ni": [2.39, 2.43, 2.5, 2.51, 2.64, 2.65], "Al": [2.69, 2.87, 2.87, 3.0, 3.0, 3.15, 3.15]}, "guest_Voronoi_volume_A3": 14.4, "largest_move_of_the_host_A": 0.09, "guest_Bader_charge_e": 0.19, "segregation_energy_eV": -0.28}}], "lowest_form": {"segregation_energy_eV": {"r²SCAN": -0.78, "PBEsol": -0.7, "RPBE": -0.64}, "agreement": "The methods agree on the sign. In r²SCAN, PBEsol and RPBE the boundary binds the guest. They span 0.14 eV, or 18% of the largest."}, "cohesion": {"method": "The cell is parted at a weak cut, though not the weakest, by 13 Å of vacuum, with a dipole correction, and relaxed. The change in the work of separation is the guest's energy on the faces less that in its lowest form at the boundary (Rice and Wang's measure), so a positive one strengthens it and a negative one embrittles it. This is ideal brittle parting, with no plasticity, and it matters only as far as the guest gathers there. r²SCAN relaxed 4 of the potential's forms on the faces.", "lab_check": "Too few measurements could be compared to pass or fail our changes to cohesion in conducting compounds. r²SCAN had the right sign for 0 of 2 guests that mechanical tests find to strengthen NiAl's boundaries, or for 2 of 2 with the guest left where the cut finds it. No other compound was checked.", "with_the_guest_in_its_lowest_form_on_or_just_under_either_face": {"form": "in place of Al, 1.4 Å beneath the outermost plane of a face that ends in Ni", "r²SCAN": {"site_without_the_guest": {"neighbours": "6 Ni at a mean 2.48 Å and 6 Al at a mean 2.95 Å", "Voronoi_volume_A3": 14.8}, "guest_to_neighbours_A": {"Ni": [2.36, 2.38, 2.38, 2.52, 2.53, 2.53], "Al": [2.85, 2.85, 3.0, 3.0, 3.05, 3.05]}, "guest_Voronoi_volume_A3": 14.4, "largest_move_of_the_host_A": 0.18, "guest_Bader_charge_e": 0.52, "change_in_work_function_eV": 0.12, "segregation_energy_eV": -0.69}, "change_in_work_of_separation_eV_per_guest": {"r²SCAN": 0.1, "PBEsol": 0.1, "RPBE": 0.12}, "at_this_coverage": {"r²SCAN": {"J_m2": 0.02, "percent_of_the_clean_work": 0.5}}, "agreement": "The methods agree on the sign. In r²SCAN, PBEsol and RPBE it raises the work of this parting, which may not be the easiest. They span 0.02 eV, or 17% of the largest."}, "with_the_guest_left_where_that_cut_finds_it": "That cut misses the guest, which stays 3.2 Å under a face."}, "structure": {"about": "The lowest form at the boundary, relaxed in r²SCAN, in Å, from the guest outwards. The boundary is normal to z.", "cell": [[6.075, 6.075, 0.0], [-6.075, 6.075, 0.0], [0.0, 0.0, 27.729]], "atoms": "W 0.00 0.00 0.00; Ni 2.07 -1.25 0.43; Ni -2.07 -1.25 0.43; Ni -2.06 1.17 -0.74; Ni 2.06 1.17 -0.74; Ni 0.00 0.60 -2.48; Ni 0.00 -2.02 -1.67; Al 0.00 -1.24 2.37; Ni 0.00 -2.77 0.59; Al 2.07 0.83 1.76; Al -2.07 0.83 1.76; Al 0.00 2.67 -1.03; Al -2.03 -0.78 -2.09; Al 2.03 -0.78 -2.09; Al 0.00 2.72 1.70; Ni 0.00 0.97 3.23; Ni 2.03 3.21 0.59; Ni -2.03 3.22 0.59; Al -2.00 -3.40 -1.01; Al 2.00 -3.40 -1.01; Al -4.08 -0.14 -0.23; Al 4.08 -0.14 -0.23; Al -2.02 1.93 -3.07; Al 2.02 1.92 -3.07; Al 2.02 -3.31 1.74; Al -2.02 -3.31 1.74; Al 0.00 -1.42 -4.02; Ni 2.03 2.66 3.33; Ni -2.02 2.66 3.33; Ni -2.02 3.94 -1.72; Ni 2.03 3.93 -1.72; Ni 0.00 3.28 -3.51; Ni 0.00 -3.44 3.36; Ni 0.00 4.81 0.43; Ni -4.06 0.63 -2.56; Al 4.10 -1.20 2.30; Al -4.10 -1.20 2.30; Ni 4.07 0.63 -2.56; Ni 0.00 -1.11 4.75; Ni -2.03 -2.78 -3.51; Ni 2.03 -2.78 -3.51; Ni -2.04 -0.10 -4.48; Ni 2.04 -0.10 -4.48; Ni 0.00 -4.90 -0.74; Al 0.00 1.24 -4.93; Al 0.00 -4.10 -3.04; Al -2.03 0.36 4.74; Al 2.03 0.36 4.74; Ni -4.05 0.99 3.27; Ni 4.05 0.99 3.27; Al -2.03 -2.49 4.28; Al 2.03 -2.49 4.28; Al 0.00 -5.23 1.72; Al 0.00 3.59 4.25; Al 0.00 5.28 -2.09; Ni 0.00 1.51 5.61; Al -4.05 -1.43 -4.03; Al 4.06 -1.43 -4.03; Ni -4.05 -1.11 4.73; Ni 4.05 -1.11 4.73; Ni -2.02 2.61 -5.45; Ni 2.02 2.61 -5.45; Ni 0.00 -3.46 -5.44; Ni 0.00 -0.77 -6.43; Al -4.05 1.26 -4.95; Al 4.05 1.26 -4.95; Al -2.02 -2.13 -5.91; Al 2.03 -2.13 -5.92; Al 0.00 -3.16 6.01; Al -2.02 2.92 5.99; Al 2.03 2.92 5.99; Ni -2.02 -1.71 6.53; Ni 2.02 -1.71 6.53; Al 0.00 -0.41 7.04; Al 0.00 3.95 -5.91; Ni -4.05 1.51 5.65; Ni 4.06 1.51 5.65; Al -2.02 0.59 -6.83; Al 2.03 0.59 -6.83; Al 0.00 -5.72 4.74; Ni 0.00 6.00 -4.46; Ni 0.00 1.88 -7.32; Ni -4.05 -0.76 -6.43; Ni 4.06 -0.76 -6.43; Ni -2.02 0.94 7.42; Ni 2.03 0.94 7.42; Ni 0.00 4.36 6.52; Al -4.05 -0.42 7.03; Al 4.05 -0.42 7.03; Al 0.00 2.30 7.93; Al 0.00 -2.76 -7.86; Ni -2.02 -1.35 -8.20; Ni 2.03 -1.35 -8.20; Ni -4.04 1.87 -7.33; Ni 4.05 1.88 -7.33; Al 0.00 -5.48 -6.83; Ni 0.00 -2.43 8.41; Al -2.02 3.32 -7.86; Al 2.03 3.32 -7.86; Al -2.02 -3.77 7.94; Al 2.03 -3.77 7.94; Ni 0.00 -5.14 7.44; Al 0.00 -0.22 -9.14; Al -2.02 -1.08 8.90; Al 2.03 -1.08 8.90; Ni -2.02 3.64 8.40; Ni 2.03 3.64 8.40; Ni 0.00 0.28 9.39; Ni -2.02 1.25 -9.13; Ni 2.03 1.25 -9.13; Ni 0.00 4.73 -8.20; Al 0.00 2.64 -9.58; Al -4.05 -0.22 -9.13; Al 4.05 -0.22 -9.14; Al -2.02 1.61 9.83; Al 2.03 1.61 9.83; Al 0.00 4.99 8.90; Ni -4.05 0.27 9.39; Ni 4.05 0.27 9.39; Ni 0.00 -4.82 -9.13; Al -2.02 -3.44 -9.58; Al 2.03 -3.44 -9.58; Ni 0.00 2.96 10.35; Al 0.00 -4.46 9.83; Ni -2.02 -0.86 -10.59; Ni 2.03 -0.86 -10.59; Ni 0.00 -2.52 -10.53; Al 0.00 -1.75 10.78; Ni -2.02 -3.11 10.35; Ni 2.03 -3.11 10.35; Ni -2.02 3.55 -10.53; Ni 2.03 3.55 -10.53; Ni -2.02 -0.44 11.30; Ni 2.03 -0.44 11.30; Al -4.05 -1.76 10.78; Al 4.05 -1.76 10.78; Ni 0.00 5.22 -10.59; Al 0.00 0.98 11.77; Al -2.02 1.32 -11.56; Al 2.03 1.32 -11.56; Al 0.00 -0.70 -12.15; Al -4.05 0.98 11.77; Al 4.05 0.98 11.77; Al 0.00 -4.75 -11.56; Ni -2.02 2.33 12.15; Ni 2.03 2.33 12.15; Al -2.02 -2.64 -12.11; Al 2.03 -2.64 -12.11; Al 0.00 3.44 -12.11; Ni 0.00 5.63 11.30; Ni 0.00 -3.74 12.15; Al -4.05 -0.70 -12.15; Al 4.05 -0.70 -12.15; Ni 0.00 -1.01 13.09; Al -2.02 -2.48 12.87; Al 2.03 -2.48 12.87; Al 0.00 3.60 12.87; Ni 0.00 1.40 -13.44; Ni 0.00 -3.07 -13.26; Ni -4.05 -1.01 13.09; Ni 4.05 -1.01 13.09; Ni -2.02 3.00 -13.26; Ni 2.03 3.00 -13.26; Al -2.02 0.30 13.64; Al 2.03 0.30 13.64; Ni -4.05 1.40 -13.44; Ni 4.05 1.40 -13.44; Al 0.00 -5.77 13.64"}, "run_times": ["relaxations with the learned potential PET-MAD, which propose the guest's sites, 3 runs (128 to 168 atoms): 45 to 153 s each on 16 vCPUs (Intel Xeon).", "r²SCAN relaxation, 10 runs (128 to 168 atoms): 86 to 617 s each on 8 vCPUs (AMD EPYC, Intel Xeon).", "r²SCAN single point, with a search for lower electronic states, in the DFT code, 2 runs (128 atoms): 30 to 36 s each on one H200.", "PBEsol stresses of the perfect crystal, for its lattice, in the DFT code (2 atoms): 5 s on 16 vCPUs (AMD EPYC).", "PBEsol single point, with a search for lower electronic states, in the DFT code, 3 runs (128 to 168 atoms): 26 to 31 s each on one H100.", "PBEsol single point, with a search for lower electronic states, in the DFT code, 2 runs (128 to 168 atoms): 56 to 263 s each on 16 vCPUs (AMD EPYC).", "RPBE stresses of the perfect crystal, for its lattice, in the DFT code (2 atoms): 7 s on 16 vCPUs (AMD EPYC).", "RPBE single point, with a search for lower electronic states, in the DFT code, 4 runs (128 to 168 atoms): 23 to 38 s each on one H100.", "RPBE single point, with a search for lower electronic states, in the DFT code, 2 runs (128 to 168 atoms): 88 to 1,032 s each on 16 vCPUs (AMD EPYC, Intel Xeon).", "r²SCAN single point, with a search for lower electronic states, in the DFT code, 7 runs (168 atoms): 582 to 1,445 s each on 16 vCPUs (AMD EPYC, Intel Xeon).", "PBEsol single point, with a search for lower electronic states, in the DFT code, 2 runs (168 atoms): 20 to 27 s each on one H200.", "RPBE single point, with a search for lower electronic states, in the DFT code (168 atoms): 24 s on one H200.", "r²SCAN relaxation (168 atoms): 17 s on one H200.", "r²SCAN relaxation, 4 runs (168 atoms): 190 to 516 s each on 16 vCPUs (AMD EPYC, AMD EPYC 9755, Intel Xeon).", "r²SCAN relaxation, 3 runs (168 atoms): 13 to 29 s each on one H100.", "r²SCAN single point, with a search for lower electronic states, in the DFT code, 4 runs (168 atoms): 75 to 111 s each on one H100."]}